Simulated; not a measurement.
{"formula": "NaBeB3O6", "space_group": "Pna2_1", "property": "effective masses", "method": {"name": "r²SCAN without spin–orbit coupling or phonons, as the bare bands' conductivity masses, averaged over each edge's carriers at 300 K", "program": "The DFT code and BoltzTraP2 26.3.1", "known_error": "We have no test on bands as narrow as its holes', whose masses depend strongly on the functional, and whose real carriers often hop as small polarons, while in our tests the electrons' masses of 12 semiconductors were 8% off HSE06's."}, "notes": ["A carrier's mass is the harmonic mean over directions.", "The distance to the next band is the least at one k-point, among the states within 0.1 eV of the edge.", "The remaining notes are on the crystal's structure and ground state.", "The gap in r²SCAN is typically 20 to 30% too narrow, by our tests."], "values": {"electron_mass_mₑ": 0.61, "electron_masses_by_direction_mₑ": {"along c": 0.54, "along a": 0.58, "along b": 0.73}, "electron_density_of_states_mass_mₑ": 0.61, "effective_density_of_conduction_states_at_300_K_per_cm3": 1.2e+19, "conduction_bottom_at": "Γ", "distance_to_the_next_conduction_band_eV": 0.61, "hole_mass_mₑ": 11, "hole_masses_by_direction_mₑ": {"along c": 7.9, "along b": 9.3, "along a": 24}, "hole_density_of_states_mass_mₑ": 16, "effective_density_of_valence_states_at_300_K_per_cm3": 1.6e+21, "valence_top_at": "Γ", "distance_to_the_next_valence_band_eV": 0.0}, "structure": {"cell": {"a": 9.2, "b": 11.881, "c": 4.335}, "sites": [["Na", "4a", 0.1744, 0.1121, 0], ["Be", "4a", 0.0911, 0.5436, 0.0622], ["B", "4a", 0.0683, 0.7574, 0.1091], ["B", "4a", 0.083, 0.3356, 0.2274], ["B", "4a", 0.2222, 0.8976, 0.3869], ["O", "4a", 0.029, 0.2392, 0.3617], ["O", "4a", 0.0382, 0.4409, 0.2978], ["O", "4a", 0.1039, 0.8651, 0.2105], ["O", "4a", 0.1134, 0.6612, 0.2321], ["O", "4a", 0.1948, 0.3131, 0.0238], ["O", "4a", 0.2442, 0.506, 0.9164]], "relaxed_in": "r²SCAN", "starting_structure": "a measured one from the Crystallography Open Database"}, "ground_state": {"method": "r²SCAN", "program": "dft", "energy_above_hull_meV_per_atom": 9, "magnetic_order": "none"}, "run_times": {"this_property": ["r²SCAN single point with band energies, 6 runs (44 atoms, 24 k-points): from 18 s (bands at 26 k-points) to 93 s (bands at 320 k-points) on 16 vCPUs (AMD EPYC), summing to 5.8 min.", "BoltzTraP2, band interpolation and Boltzmann transport (44 atoms, 14 bands, 430 irreducible k-points): 14 s on 4 vCPUs (AMD EPYC).", "Together these used 93 vCPU-minutes."]}}